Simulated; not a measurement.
{"step": "MoOCl4* → MoCl4* + O*", "covered_by": "Cl*, 8 in the cell, or 6.5 a nm²", "face": "tetragonal MoSi₂(112)", "about": "Part of a network of reactions for the thermal atomic layer deposition of MoSi2 on itself. The slab was cut from the crystal at rev-vdW-DF2's lattice (a = 3.215, c = 7.867 Å), and is 8.3 Å thick, with its lowest 57% of atoms held and Si outermost. In rev-vdW-DF2 it had the lowest surface energy of 19 endings of 9 low-index faces that aren't polar, each in its smallest cell, at chemical potentials midway between those of the film's equilibria with its two neighbouring solids. In rev-vdW-DF2's tests of this slab with Cl, CO and an adatom, a finer k-mesh than the energies' moved an energy of adsorption by up to 0.02 eV (1.8%), a wider cell (where the site was the same) by 0.03 eV (2.3%), and more held layers by 0.09 eV (7.4%), where the percentages are of those energies' mean size. Its outer atoms shift off their symmetric places, in patterns that lie within 0.02 eV a cell of one another. The film is taken to be this form of the crystal, though it may grow in another, or be amorphous.", "method": "Plane-wave PAW DFT in our DFT code. rev-vdW-DF2 made the structures and vibrations, from starts that learned potentials proposed, and r²SCAN+rVV10, optB88-vdW and RPBE are single points on those structures. optB88-vdW is close kin to rev-vdW-DF2, so their agreement shows little. RPBE has no dispersion, so it binds large fragments too weakly, to the slab and to each other. A star marks what is adsorbed. Energies are electronic, with no zero-point energy unless they say so. PET-MAD ran with D3 dispersion. The slab is Mo24Si60, with its lowest 48 atoms held, in a cell of 1.24 nm² by 25 Å, with a dipole correction. Its k-mesh is 2×2 shifted for structures and 3×3 for energies, which are extrapolated from a Gaussian smearing of 0.2 eV. Each energy had a search for lower electronic states. rev-vdW-DF2's also tested for a magnet, and the other methods have spin only where it found one. In a bond or a structure the slab's atoms are marked (s) and the layer's (l), and z is from the slab's highest atom under the layer alone. Atoms count as bonded within 1.22 times the sum of their covalent radii plus 0.1 Å, and hollows of different stacking aren't told apart. Wavenumbers are with the slab held still, so by the reduced mass the stretch of a bond to one of its atoms is too low, by up to about half where that atom is much the lighter. The layer is held still too, so the stretch of a heavy atom's bond to one of its light atoms can be several times too low. The layer's copies are spectators, and whatever the equation names is added to them. Every structure has that same count, which stay whole on the slab but are arranged anew, and its energy is taken against the layer alone, as its own search arranged it, which needn't be the lowest way. What is added can squeeze the spectators into the rest of a small cell, which can cost more than on a wide face at this coverage. Only a metal atom that is added, bare or in a complex, may bond to spectators, and not if one of its ligands is their like. Any other bond to one counts as another species, and so as another step. Whether such a layer would form, or last at a process's temperature, isn't tested here. Each reactant and product is at its lowest found, in a cell of its own with the whole layer. But MoOCl4* was sought by landing the free molecule, so a lower form may lie behind a barrier. A path may pass through such a form, and the values still count from the given one.", "the_layer_alone_in_rev-vdW-DF2": {"copies_by_their_bonds": {"Cl to 1 Si": 6, "Cl to 1 Mo and 1 Si": 2}, "it_rebuilds_the_face": "It moves atoms of the slab by up to about 1.4 Å."}, "search": "The learned potential PET-MAD began 18 scans and 40 guesses with the bonds half made, tried tops in 112 further arrangements of the spectators, and refined the lowest. DFT tried 4 of its lowest paths, and a lower one may exist. Moves between sites, of the spectators too, are taken to be faster than the step.", "known_errors": ["Against 15 barriers of small molecules on Ru, Rh, Ir and NiAl, derived from measurements (three are those of functionals that match molecular beams, one of them RPBE), the mean absolute error was 0.41 eV (46% of the mean size) in rev-vdW-DF2, 0.50 (55%) in r²SCAN+rVV10, 0.35 (39%) in optB88-vdW and 0.16 (18%) in RPBE. On average rev-vdW-DF2 put the 7 from the gas 0.56 eV (77%) too low, the 5 splittings on the surface 0.29 eV (31%) too low and the 3 recombinations 0.28 eV (22%) too high. In rev-vdW-DF2, 29 differences between them of over 0.2 eV (0.87 on average) were 58% off, and 86% had the right sign. So rev-vdW-DF2 missed our pass mark (0.2 eV and 25%, with differences under 50% off and 85% right in sign). RPBE met it. Trends between faces are barely tested. No measured case had a halogen, a precursor or a large ligand, or was on Mo or a silicide.", "In all 26 whole reactions that were checked against tabulated enthalpies (of metal halides, carbonyls and RuO₄), all four methods put the way from the gaseous precursor to the film too far uphill, by a mean 1.6 to 1.9 eV a molecule (47% to 57% of the mean size). Their spread doesn't show this error, and how it's shared among the steps is unknown.", "That check is of clean faces. Among spectators only two values were checked, water's binding among O on Ru and CO's barrier to burning among O on Rh (with 0.44 of a layer, against the measured 0.5), and the mean absolute error was 0.18 eV (20% of the mean size) in rev-vdW-DF2, 0.33 (37%) in r²SCAN+rVV10, 0.18 (21%) in optB88-vdW and 0.27 (30%) in RPBE. These are too few for a pass.", "A lower arrangement may exist. A fragment that is no step's reactant has seldom had such a start.", "Of 161 random states and tops on covered faces, a search twice as long from another seed found one lower by over 0.1 eV for 29 (18%), by 1.12 eV at most, and only a higher one for 25. It found one for 1 of the 2 that had none.", "In 14 random cases with no spin in the narrower cells, VASP's r²SCAN+rVV10 gave the saddles' heights over their two ends within 0.008 eV of this program's on average (1.0% of their mean size), and 0.04 eV at worst."], "outcome": "On the lowest proposed path DFT found no saddle, and its start relaxed straight to the products. The top is no stationary point: DFT relaxed it with its reacting coordinates held where PET-MAD's path was highest, and with springs on any other bond within the adsorbate that was about to part.", "top_above_the_reactants_eV": {"covered": {"rev-vdW-DF2": 0.5, "r²SCAN+rVV10": 0.3, "optB88-vdW": 0.61, "RPBE": 1.94, "range": "1.64 eV, 196% of their mean size (0.31 eV without RPBE)"}}, "top_above_the_free_molecule_eV": {"covered": {"rev-vdW-DF2": -0.62, "r²SCAN+rVV10": -1.19, "optB88-vdW": -0.7, "RPBE": 2.23, "range": "3.42 eV, 289% of their mean size (0.57 eV without RPBE)", "signs": "differ, but only by RPBE's"}}, "rates": {"about": "By transition-state theory, at kT/h over the highest in free energy of the top and the two sides, with no tunnelling, diffusion or count of equivalent paths. Where two fragments meet, a constant is per site, and is to be multiplied by both coverages. The adsorbate's atoms vibrate harmonically on a rigid slab, with imaginary modes and those under 50 cm⁻¹ raised to that, which understates the entropy of what is loosely bound. They leave out the layer's own vibrations and the entropy of its arrangements. The products apart have no energy here, so no rise to them is counted.", "°C": [200, 300, 400], "forward": {"rev-vdW-DF2_zero_point_change_to_the_top_eV": 0.02, "rev-vdW-DF2_prefactor_over_the_top_at_300_°C_per_s": "5.1e+10", "log10_rate_constant_per_s": {"rev-vdW-DF2": [5.2, 6.1, 6.8], "r²SCAN+rVV10": [7.3, 7.9, 8.3], "optB88-vdW": [4.1, 5.2, 6.0], "RPBE": [-10.1, -6.5, -4.0], "range": [17.4, 14.4, 12.3], "range_without_RPBE": [3.2, 2.7, 2.3]}}, "from_the_gas": {"about": "Of an ideal gas that is trapped at every collision, and then either leaves or takes this step, on 15 sites a nm². It assumes a free way to where the path begins, which may be a ready hole in the layer, so the real chance may be orders of magnitude lower.", "collisions_per_site_and_s_at_10_Pa": [5100.0, 4600.0, 4300.0], "log10_chance_per_collision_if_the_way_in_is_free": {"rev-vdW-DF2": [-0.3, -1.0, -1.6], "r²SCAN+rVV10": [0.0, 0.0, 0.0], "optB88-vdW": [-0.1, -0.5, -1.1], "RPBE": [-30.3, -26.0, -22.9], "range": [30.3, 26.0, 22.9], "range_without_RPBE": [0.3, 1.0, 1.6]}}}, "in_rev-vdW-DF2": {"apart": {"MoOCl4*": "Cl to 1 Si"}, "along_the_path": {"top": {"eV_against_the_top_on_the_structures_mesh": 0.0, "parting_Mo1–O6_Å": 2.75, "bonded": "Mo to 1 Mo and 2 Si; Cl to 1 Si (×2); O to 2 Si"}, "after": {"eV_against_the_top_on_the_structures_mesh": -0.09, "parting_Mo1–O6_Å": 3.27, "bonded": "Mo to 1 Mo and 2 Si; Cl to 1 Si (×2); O to 2 Si"}}, "at_the_top": {"bonds_to_the_slab_Å": {"Mo1–Si(s)": [2.8, 2.89], "Mo1–Mo(s)": [2.82], "Cl2–Si(s)": [2.21], "Cl4–Si(s)": [2.21], "O6–Si(s)": [1.69, 1.73]}, "own_bonds_Å": {"Mo1–Cl2": 2.45, "Mo1–Cl3": 2.28, "Mo1–Cl4": 2.47, "Mo1–Cl5": 2.27}, "bader_charge_e": -2.36, "bader_charges_e": {"Mo1": 1.32, "Cl2": -0.61, "Cl3": -0.43, "Cl4": -0.61, "Cl5": -0.43, "O6": -1.59}, "work_function_eV": {"the_layer_alone": 5.66, "with_it": 5.59}, "moment_of_the_cell_μB": 1.64, "wavenumbers_cm-1": "20 62 74 78 96 118 140 147 171 200 230 238 282 315 365 399 551 628", "to_the_nearest_spectators_Å": ["Cl2–Cl(l) 3.15", "Cl5–Cl(l) 3.23", "Cl4–Cl(l) 3.33"], "structure_Å": "Mo1 0.00 0.00 0.92; Cl2 2.12 1.14 1.39; Cl3 -1.06 1.36 2.42; Cl4 -2.04 -1.36 1.22; Cl5 1.05 -1.83 1.75; O6 0.19 2.55 -0.11; Mo(s) 0.00 -0.09 -1.89; Si(s) 1.56 1.68 -0.68; Si(s) -1.30 -1.94 -0.79; Si(s) -1.00 2.19 -1.25; Cl(l) 5.15 1.99 1.45; Cl(l) 1.98 -4.90 1.37; Cl(l) -1.34 -4.62 1.28"}}, "notes": ["MoOCl4* is bound differently on the clean face (Mo to 1 Mo and 1 Si; Cl to 1 Si (×3)), so the two faces' values are of unlike states.", "The clean face's top is no saddle.", "In RPBE the reactant lies above the free molecule at this structure, so barriers and rates from that state mean little there."], "doubts": ["The barrier to getting through the layer from the gas has no estimate here, and may be what limits this step.", "Some of these results are doubtful; see the notes after them."], "notes_on_the_results": {"doubts": ["MoOCl4*, with the layer, moves an atom of the slab by about 1.4 Å, so it doesn't simply lie on the face as that was cut.", "In rev-vdW-DF2 1 of 6 starts of MoOCl4* didn't stay as they were. The lowest of those became MoOCl3* + Cl*, 0.24 eV below the given state, which may be short-lived.", "MoOCl4* on the clean face moves distant atoms of the slab by up to 0.46 Å, so its energy may include a change of the face itself.", "On PET-MAD 17 of 64 starts of MoOCl4* on the clean face broke up, so it may split as it lands. Its state is only the lowest that stayed whole.", "The top, with the layer, moves an atom of the slab by about 1.44 Å, so it doesn't simply lie on the face as that was cut.", "The clean face's top moves distant atoms of the slab by up to 0.54 Å, so its energy may include a change of the face itself."]}, "run_times": ["a search for a fragment's layers with the learned potential PET-MAD (102 atoms): 1,778 s on 16 vCPUs (AMD EPYC).", "anneals by molecular dynamics, and relaxations with a learned potential, and not DFT (92 atoms): 120 s on one shared H100.", "relaxations with a learned potential, and not DFT (92 atoms): 1 s on one shared H100.", "rev-vdW-DF2 relaxation of a slab in our DFT code, 5 runs (92 atoms): 47 to 117 s each on 16 vCPUs (AMD EPYC, Intel Xeon).", "rev-vdW-DF2 single point on a slab in our DFT code, with a search for lower electronic states, 3 runs (92 to 98 atoms): 47 to 722 s each on 16 vCPUs (AMD EPYC, Intel Xeon).", "a search for a fragment's poses with the learned potential PET-MAD (90 atoms): 503 s on 16 vCPUs (AMD EPYC).", "a search for a step's saddles with the learned potential PET-MAD, 2 runs (90 to 98 atoms): 2,173 to 2,658 s each on 16 vCPUs (AMD EPYC).", "a search for a fragment's poses among spectators with the learned potential PET-MAD (98 atoms): 1,841 s on 16 vCPUs (Intel Xeon).", "rev-vdW-DF2 search for a saddle and its ends in our DFT code, with the learned potential PET-MAD choosing the steps (98 atoms): 1,607 s on 16 vCPUs (AMD EPYC).", "r²SCAN+rVV10 single point on a slab in our DFT code, with a search for lower electronic states, 2 runs (92 to 98 atoms): 77 to 836 s each on 16 vCPUs (AMD EPYC, Intel Xeon).", "optB88-vdW single point on a slab in our DFT code, with a search for lower electronic states, 2 runs (92 to 98 atoms): 32 to 260 s each on 16 vCPUs (AMD EPYC).", "RPBE single point on a slab in our DFT code, with a search for lower electronic states, 2 runs (92 to 98 atoms): 33 to 288 s each on 16 vCPUs (AMD EPYC, Intel Xeon).", "rev-vdW-DF2 force constants of an adsorbate by finite differences in our DFT code (98 atoms): 1,113 s on 16 vCPUs (Intel Xeon)."]}